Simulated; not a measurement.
{"formula": "Ba2Sr2Bi2S", "space_group": "I4/mmm", "property": "effective masses", "method": {"name": "r²SCAN+rVV10 without spin–orbit coupling or phonons, as the bare bands' conductivity masses, averaged over each edge's carriers at 300 K", "program": "The DFT code and BoltzTraP2 26.3.1"}, "notes": ["A carrier's mass is the harmonic mean over directions.", "The distance to the next band is the least at one k-point, among the states within 0.1 eV of the edge.", "Spin–orbit coupling on its heavy atoms can change the masses markedly.", "Coordinates of k are in the reciprocal axes of the conventional cell.", "The remaining notes are on the crystal's structure and ground state.", "The ground state's two gaps alone don't show whether spin–orbit coupling has inverted the bands.", "Without spin–orbit coupling, the gap in r²SCAN+rVV10 of a compound of Pb, Bi or Po can be far wider than the real one, as it is in PbTe and Bi₂Te₃.", "With spin–orbit coupling a gap in r²SCAN+rVV10 is usually too narrow, unless the bands are inverted, so it needn't be nearer the real one than the gap without."], "caution": "Some of these results are doubtful; see the notes after them.", "values": {"electron_mass_mₑ": 0.29, "electron_masses_by_direction_mₑ": {"in the ab plane": 0.21, "along c": 1.1}, "electron_density_of_states_mass_mₑ": 0.34, "effective_density_of_conduction_states_at_300_K_per_cm3": 5e+18, "conduction_bottom_at": "zone-boundary point k = (0, 0, 1)", "distance_to_the_next_conduction_band_eV": 0.48, "hole_mass_mₑ": 0.6, "hole_masses_by_direction_mₑ": {"in the ab plane": 1.4, "along c": 0.28}, "hole_density_of_states_mass_mₑ": 1.5, "effective_density_of_valence_states_at_300_K_per_cm3": 4.4e+19, "valence_top_at": "near k = (0.06, 0.05, 0)", "distance_to_the_next_valence_band_eV": 0.03}, "structure": {"cell": {"a": 5.515, "c": 18.292}, "sites": [["Ba", "4e", 0, 0, 0.1749], ["Sr", "4c", 0, 0.5, 0], ["Bi", "4e", 0, 0, 0.3694], ["S", "2a", 0, 0, 0]], "relaxed_in": "r²SCAN+rVV10", "starting_structure": "a calculated one from the Alexandria database"}, "ground_state": {"method": "r²SCAN+rVV10", "program": "dft", "energy_above_hull_meV_per_atom": 17, "magnetic_order": "none"}, "notes_on_the_results": {"notes": ["Spin–orbit coupling may invert these bands, which would make these masses false."], "on_the_method": {"known_error": "Spin–orbit coupling takes much of this crystal's gap, so these masses can be far off, which our tests don't cover."}}, "run_times": {"this_property": ["r²SCAN+rVV10 single point with band energies, 2 runs (7 atoms, 100 k-points): 9 s (bands at 1 k-point) and 16 s (bands at 30 k-points) on 4 vCPUs (AMD EPYC).", "r²SCAN+rVV10 single point with band energies, 5 runs (7 atoms, 100 k-points): from 9 s to 15 s (both of those: bands at 320 k-points) on 16 vCPUs (AMD EPYC), summing to 55 s.", "BoltzTraP2, band interpolation and Boltzmann transport (7 atoms, 5 bands, 467 irreducible k-points): 15 s on 4 vCPUs (AMD EPYC).", "Together these used 17 vCPU-minutes."]}}